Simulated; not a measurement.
{"formula": "ZnGeP2", "space_group": "I-42d", "property": "relaxed structure and ground state", "method": {"name": "PBE+D3", "program": "dft", "in_general": "The crystal is relaxed with density functional theory in a plane-wave PAW code, using PBE+D3, with spin. That is PBE, a GGA functional, with the D3(BJ) correction for dispersion forces. DFT starts from a learned potential's guess (PET-MAD or PET-OMat) where that lies near the starting structure, and from the starting structure too where the guess goes far. A few collinear magnetic orders are tried wherever a moment survives, and the relaxation keeps the starting symmetry unless such an order lowers it. All this is at 0 K, for perfectly ordered crystals, without zero-point energy, spin–orbit coupling or a Hubbard U."}, "structure": {"cell": {"a": 5.431, "c": 10.711}, "sites": [["Zn", "4a", 0, 0, 0], ["Ge", "4b", 0, 0, 0.5], ["P", "8d", 0.2525, 0.25, 0.125]], "relaxed_in": "PBE+D3", "starting_structure": "a measured one from the Crystallography Open Database", "before_relaxation": {"space_group": "I-42d", "cell": {"a": 5.46, "c": 10.76}, "sites": [["Zn", "4a", 0, 0, 0], ["Ge", "4b", 0, 0, 0.5], ["P", "8d", 0.264, 0.25, 0.125]]}}, "values": {"volume_Å3_per_atom": 19.75, "density_g_per_cm3": 4.2, "formation_energy_eV_per_atom": -0.208, "band_gap_eV": 1.18, "least_direct_gap_eV": 1.37, "magnetic_order": "none"}, "measured": ["Measured at an unlisted temperature: a = 5.460 Å and c = 10.760 Å (Pfister, Acta Crystallographica 11, 221, 1958; COD 2310649). The relaxed volume is 1.5% smaller. In the measured cell, the relaxed fractional coordinates put every atom within 0.07 Å of its measured place."], "notes_on_the_results": {"notes": ["Relaxed ZnGeP₂: space group I-42d, 8 atoms in the primitive cell, 19.75 Å³ per atom, 4.20 g/cm³", "Neighbours: Zn has 4 P at 2.35 Å [ZnP₄ tetrahedron]. Ge has 4 P at 2.33 Å [GeP₄ tetrahedron]. P has 2 Ge at 2.33 Å and 2 Zn at 2.35 Å. The shortest Zn–Zn distance is 3.81 Å, Zn–Ge 3.81 Å and Ge–Ge 3.81 Å.", "Formation energy: −0.208 eV per atom, from hcp Zn (space group P6_3/mmc), Ge (space group Fd-3m) and black P (space group Cmce; measured enthalpies start from red P or else from white P, which lies higher).", "Magnetism: no moments survive from a start with parallel spins.", "Band gap (PBE+D3): 1.18 eV, indirect, from Γ to a point near k = (0.14, 0, 1). The least direct gap is 1.37 eV, at Γ. Here k is in the reciprocal axes of the conventional cell."]}, "run_times": {"this_calculation": ["PBE+D3 single point, 2 runs (8 atoms): 4 s (245 k-points) and 9 s (75 k-points, spin-polarised) on 4 vCPUs (Intel Xeon).", "PBE+D3 relaxation (8 atoms, 75 k-points, 4 steps): 11 s on 4 vCPUs (Intel Xeon).", "PBE+D3 single point with band energies, 2 runs (8 atoms, 75 k-points): 8 s (bands at 30 k-points) and 10 s (bands at 62 k-points) on 4 vCPUs (Intel Xeon).", "s-dftd3, D3 dispersion energies at several volumes (8 atoms): 1 s on 4 vCPUs (AMD EPYC).", "Together these used 2.9 vCPU-minutes."]}}